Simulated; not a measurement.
{"formula": "SnGe3Br8", "space_group": "R-3m", "property": "band gap", "method": {"name": "HSE06, without phonons or spin–orbit coupling, but for the values that name the coupling", "program": "dft", "known_error": "In our tests on 31 oxides and halides of Zn, Cd, Ga, In, Ge, Sn or Sb, HSE06's gap was nearly always narrower than the measured one, by 0.55 eV on average."}, "notes": ["HSE06's band edges were sought on its k-mesh, at points where the ground state's bands lie at or near their edges, and where its own levels pointed to a narrower gap. So a place that symmetry doesn't fix is usually taken from those bands, and is only rough.", "The change that spin–orbit coupling makes to the gap is from HSE06 made self-consistent with it.", "Coordinates of k are in the reciprocal axes of the conventional cell."], "values": {"band_gap_eV": 2.64, "gap_type": "indirect", "valence_top_at": "near k = (0.2, 0.4, 1)", "conduction_bottom_at": "zone-boundary point k = (0, 0, 1.5)", "least_direct_gap_eV": 2.76, "least_direct_gap_at": "zone-boundary point k = (0, 0, 1.5)", "band_gap_with_spin_orbit_eV": 2.61, "least_direct_gap_with_spin_orbit_eV": 2.72}, "structure": {"cell": {"a": 8.143, "c": 19.095}, "sites": [["Sn", "3a", 0, 0, 0], ["Ge", "9e", 0.5, 0, 0], ["Br", "6c", 0, 0, 0.25], ["Br", "18h", 0.1585, 0.8415, 0.581]], "relaxed_in": "r²SCAN+rVV10", "starting_structure": "a calculated one from the Alexandria database"}, "ground_state": {"method": "r²SCAN+rVV10", "program": "dft", "energy_above_hull_meV_per_atom": 32, "band_gap_eV": 2.12, "band_gap_with_spin_orbit_eV": 2.1, "magnetic_order": "none"}, "notes_on_the_results": {"notes": ["The remaining notes are on the crystal's structure and ground state.", "The crystal's relaxation began in space group C2/m with 12 atoms in the primitive cell, and ended within 0.03 Å of the higher symmetry of space group R-3m."]}, "run_times": {"this_property": ["HSE06 single point with band energies, 2 runs (12 atoms): 10 s (16 k-points, bands at 2 k-points) and 17 s (3×3×3 k-mesh, bands at 5 k-points) on 16 vCPUs (Intel Xeon).", "HSE06+SOC single point with band energies (12 atoms, 16 k-points, bands at 2 k-points): 3.0 min on 16 vCPUs (Intel Xeon).", "Together these used 54 vCPU-minutes."]}}